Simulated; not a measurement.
{"formula": "KYbP2O7·2H2O", "space_group": "P2_1/c", "property": "electric field gradients and quadrupole couplings", "method": {"name": "r²SCAN", "program": "dft", "known_error": "In our tests on 74 crystals, none a known magnet or with a U, 83 quadrupole couplings lay typically 10% from the measured ones, but small ones can be far off, and in four salts with nearly degenerate d orbitals Fe's Mössbauer splittings were mostly 1.6 to 3 times too large."}, "notes": ["The gradients are for atoms at rest. Vzz is the tensor's principal value of largest size. A coupling is the size of eQVzz/h, for the isotope's tabulated quadrupole moment Q (Stone, IAEA, INDC(NDS)-0833, 2021). A site's number counts its element's sites in the structure's order.", "Spin–orbit coupling is left out, which can move the gradients at and beside Yb. In our tests it moved some heavy elements' by next to nothing, and Bi's in Bi₂Se₃ by over half.", "The gradients are those of the magnetic state, whose order, uneven filling of the orbitals or slight distortion can give a site a gradient or an asymmetry that the structure's symmetry forbids. Where it makes a site's atoms differ, the largest is given. An NQR line leaves out the hyperfine field of that order, which would split it.", "Our tests had no ²H. Where water or a CH₃, NH₃ or NH₄ group turns, a measured coupling is an average, and can be far smaller.", "The remaining notes are on the crystal's structure and ground state.", "r²SCAN binds trivalent Yb too weakly, by about 0.6 eV for each Yb atom beyond its usual error, and divalent YbCl₂ by 0.4, in our tests against measurement. It also puts Yb's filled 4f levels too high, which narrows the gap of a compound of divalent Yb or closes it.", "Beside the open 4f shell of trivalent Ce, Eu or Yb, the gap in r²SCAN usually opens at the 4f levels, and was 4 to 8 times too narrow in our tests on five oxides.", "With spin–orbit coupling a gap in r²SCAN is usually too narrow, so it needn't be nearer the real one than the gap without.", "r²SCAN can choose the wrong magnetic order, or give one to a crystal that really has none."], "caution": "The crystal's structure or ground state is in some doubt; see the notes after the results.", "structure": {"cell": {"a": 7.69, "b": 10.395, "c": 9.996, "beta": 93.02}, "sites": [["K", "4e", 0.2469, 0.2197, 0.349], ["Yb", "4e", 0.2502, 0.6204, 0.1711], ["H", "4e", 0.0339, 0.1888, 0.0368], ["H", "4e", 0.2137, 0.4956, 0.4549], ["H", "4e", 0.0735, 0.0749, 0.1309], ["H", "4e", 0.3464, -0.1122, 0.9599], ["P", "4e", 0.1043, 0.6052, 0.8336], ["P", "4e", 0.4663, 0.6481, 0.8746], ["O", "4e", 0.002, 0.5101, 0.2144], ["O", "4e", 0.0871, 0.7161, 0.7349], ["O", "4e", 0.0767, 0.6461, 0.9769], ["O", "4e", 0.1218, 0.1229, 0.0572], ["O", "4e", 0.2799, 0.555, 0.4006], ["O", "4e", 0.3042, 0.5531, 0.8308], ["O", "4e", 0.3701, 0.0691, 0.637], ["O", "4e", 0.4368, 0.6907, 0.0171], ["O", "4e", 0.4569, 0.74, 0.2778]], "relaxed_in": "r²SCAN", "starting_structure": "a calculated one from the Materials Project"}, "values": {"sites": {"K": {"Vzz_1e21_V_per_m2": -2.92, "asymmetry": 0.23, "Vzz_axis": "at 35° to its shortest bond (to O)", "isotope": "39K", "quadrupole_coupling_size_MHz": 4.26, "highest_NQR_line_MHz": 2.15}, "Yb": {"Vzz_1e21_V_per_m2": null}, "H1": {"Vzz_1e21_V_per_m2": 3.66, "asymmetry": 0.15, "isotope": "2H", "quadrupole_coupling_size_MHz": 0.253, "highest_NQR_line_MHz": 0.199}, "H2": {"Vzz_1e21_V_per_m2": 3.29, "asymmetry": 0.15, "isotope": "2H", "quadrupole_coupling_size_MHz": 0.227, "highest_NQR_line_MHz": 0.179}, "H3": {"Vzz_1e21_V_per_m2": 3.48, "asymmetry": 0.13, "isotope": "2H", "quadrupole_coupling_size_MHz": 0.24, "highest_NQR_line_MHz": 0.188}, "H4": {"Vzz_1e21_V_per_m2": 4.09, "asymmetry": 0.12, "isotope": "2H", "quadrupole_coupling_size_MHz": 0.282, "highest_NQR_line_MHz": 0.22}, "P1": {"Vzz_1e21_V_per_m2": 5.94, "asymmetry": 0.06}, "P2": {"Vzz_1e21_V_per_m2": 6.11, "asymmetry": 0.01}, "O1": {"Vzz_1e21_V_per_m2": 8.59, "asymmetry": 0.32, "isotope": "17O", "quadrupole_coupling_size_MHz": 5.32, "highest_NQR_line_MHz": 1.56}, "O2": {"Vzz_1e21_V_per_m2": 8.53, "asymmetry": 0.2, "isotope": "17O", "quadrupole_coupling_size_MHz": 5.28, "highest_NQR_line_MHz": 1.57}, "O3": {"Vzz_1e21_V_per_m2": 8.59, "asymmetry": 0.3, "isotope": "17O", "quadrupole_coupling_size_MHz": 5.32, "highest_NQR_line_MHz": 1.57}, "O4": {"Vzz_1e21_V_per_m2": -13.9, "asymmetry": 0.77, "isotope": "17O", "quadrupole_coupling_size_MHz": 8.61, "highest_NQR_line_MHz": 2.37}, "O5": {"Vzz_1e21_V_per_m2": -14.7, "asymmetry": 0.74, "isotope": "17O", "quadrupole_coupling_size_MHz": 9.08, "highest_NQR_line_MHz": 2.51}, "O6": {"Vzz_1e21_V_per_m2": 11.6, "asymmetry": 0.74, "isotope": "17O", "quadrupole_coupling_size_MHz": 7.2, "highest_NQR_line_MHz": 1.99}, "O7": {"Vzz_1e21_V_per_m2": 8.7, "asymmetry": 0.26, "isotope": "17O", "quadrupole_coupling_size_MHz": 5.39, "highest_NQR_line_MHz": 1.6}, "O8": {"Vzz_1e21_V_per_m2": 8.17, "asymmetry": 0.2, "isotope": "17O", "quadrupole_coupling_size_MHz": 5.06, "highest_NQR_line_MHz": 1.51}, "O9": {"Vzz_1e21_V_per_m2": 8.62, "asymmetry": 0.32, "isotope": "17O", "quadrupole_coupling_size_MHz": 5.34, "highest_NQR_line_MHz": 1.57}}}, "ground_state": {"method": "r²SCAN", "program": "dft", "energy_above_hull_meV_per_atom": 16, "magnetic_order": "ferromagnetic", "kind_of_order_is_decided_in_this_method": false}, "notes_on_the_results": {"notes": ["In 10²¹ V/m², Vzz comes out as +5.45 (asymmetry 0.56) at Yb. That isn't given as a value, since the f shell may be partly filled, and this calculation can't be relied on for which of its orbitals are filled.", "The remaining notes are on the crystal's structure and ground state.", "The magnetic order is undecided, since the lowest states are too close to rank with confidence.", "The gap depends on the order: in r²SCAN and on the same k-points, another state, with opposed spins and no net moment, has a gap that is 0.07 eV wider.", "The ground state's band edges weren't searched for again with spin–orbit coupling, so its gap with that may be too wide."]}, "run_times": {"this_property": ["r²SCAN single point with electric field gradients (68 atoms, 54 k-points, spin-polarised): 3.1 min on 16 vCPUs (AMD EPYC)."]}}